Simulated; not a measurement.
{"formula": "ZrGe2O6", "space_group": "C2/c", "property": "point defect", "of": {"defect": "Cl on O's site", "site": ["O", "8f", 0.1339, 0.492, 0.9538]}, "method": {"name": "r²SCAN supercell at one k-point, searched from several starting structures in PBEsol, relaxed in VASP, given its energies by single points in our DFT code, corrected for its size, and set against HSE06's band edges", "program": "VASP 6.6.1 for the supercells' structures, with our DFT code for their energies, our DFT code for the band edges and the permittivity, and pydefect 0.10.1 for the correction", "known_error": "Twenty donors' levels were 0.15 eV from measured ones on average, but the seven deeper than 0.1 eV were 0.4 off and the worst 1.4; formation energies were 0.5 eV off for Schottky and Frenkel pairs, nearly all in halides, and a like calculation of neutral oxygen vacancies was 0.8 eV off. All those tests but the oxygen vacancies' had VASP's energies for the supercells, and not our DFT code's. The cells weren't relaxed again in our DFT code, which would usually change the energies only slightly. A capture's relaxation and emission peak are more sensitive to that."}, "notes": ["The remaining notes are on the crystal's structure and ground state.", "The gap in r²SCAN is typically 20 to 30% too narrow, by our tests."], "caution": "Some of these results are doubtful; see the notes after them.", "structure": {"cell": {"a": 10.239, "b": 9.358, "c": 5.659, "beta": 109.38}, "sites": [["Zr", "4e", 0, 0.1094, 0.25], ["Ge", "8f", 0.2014, 0.4182, 0.2507], ["O", "8f", 0.1159, 0.0618, 0.6303], ["O", "8f", 0.1339, 0.492, 0.9538], ["O", "8f", 0.1455, 0.2426, 0.23]], "relaxed_in": "r²SCAN", "starting_structure": "a calculated one from the Alexandria database"}, "values": {"host_band_gap_eV": 6.05, "stable_charges": [1, -1], "transition_levels": [{"charges": "+1/-1", "above_valence_band_eV": 4.11, "below_conduction_band_eV": 1.94}], "formation_energy_with_fermi_level_at_valence_band_top_eV": {"+1": -2.39, "0": 1.94, "-1": 5.83}, "formation_energy_with_fermi_level_in_mid_gap_eV": 0.63, "growth_for_these_energies": {"favours_the_defect": "most", "chemical_potentials_from_elements_at_0_K_eV": {"Cl": -1.37, "O": -2.73}, "in_equilibrium_with": ["the phases into which the crystal would decompose, in its place", "elemental Ge", "solid GeO₂ from the Materials Project", "solid GeCl₄ from the Materials Project"]}, "capture_of_a_carrier": {"charge_before": -1, "captures": "hole", "zero_phonon_line_eV": 3.89, "relaxation_energy_eV": 1.25, "mean_phonon_energy_meV": 62, "huang_rhys_factor": 20.0, "classical_barrier_to_nonradiative_capture_eV": 1.39, "emission_peak_if_radiative_eV": 2.64, "emission_width_at_300_K_eV": 0.72}}, "ground_state": {"method": "r²SCAN", "program": "our DFT code", "energy_above_hull_meV_per_atom": 69, "magnetic_order": "none"}, "notes_on_the_results": {"notes": ["Charges from +1 to −1 were calculated, in a supercell of 72 atoms whose images lie 10.2 Å apart. There, at one mean-value k-point, away from Γ, VASP relaxed 14 defect structures with PBEsol, and then, with r²SCAN, the best at each charge that the defect held. A relaxation stops, often at its first step in the second functional, once it is predicted to gain under 4 meV more in the first or 8 meV in the second, and that gain is counted. One that runs out of steps may have up to 50 meV left. The size correction (after Kumagai and Oba) uses a static permittivity of 7.7 to 9.5 by axis. Of three sites it is on the one that is lowest at a charge of +1, by 0.10 and 0.37 eV in PBEsol. Its other charges were started only there, and on another site its levels may differ.", "Aligned by the mean electrostatic potential, HSE06's valence-band top lies 0.83 eV below r²SCAN's, and its conduction-band bottom 0.37 eV above r²SCAN's, whose gap is 4.86 eV with the supercell's settings. Unless it is said below, a deep level stays put while those edges move, so its depth changes by that edge's shift.", "The formation energies and levels are from single points in our DFT code with r²SCAN, at the same k-point, on the structures that VASP relaxed: the perfect cell's and the defect's at charges of +1, 0 and −1. The elements' energies are our DFT code's too, as the chemical potentials are. The structures, the spins, the orbitals that decide which states count and the relaxation that follows a capture are VASP's. So are r²SCAN's own gap and band edges above, and the energy by which the perfect crystal traps a carrier, which therefore compares only roughly with the energies here.", "The level (+1/−1) takes more than one electron at once (negative U), and there the charge 0 lies 0.22 eV higher.", "At a charge of +1, it has 2 Ge at 2.20 to 2.47 Å, where O had 2 Ge at 1.74 Å, and lies 0.6 Å off the site, and one Ge atom has moved 0.7 Å away from the defect's site. At a charge of −1, it has 1 Ge at 2.08 Å, where O had 2 Ge at 1.74 Å (of which 1 Ge is now 3.42 Å away), and lies 0.9 Å off the site, and one Ge atom has moved 1.5 Å away from the defect's site.", "These energies put the crystal 69 meV per atom above its competing phases of other formulas, so it is taken as level with them, which narrows the chemical potentials' range or fixes them.", "At a charge of −1 the defect can capture a hole from the valence-band top, which frees 3.89 eV. The atoms then move, by 3.9 amu^½ Å in mass-weighted distance, and give 1.25 eV to phonons, so the emission peaks at 2.64 eV. Of that relaxation, 0.28 eV is the correction for the cell's size, mostly for the ions' polarisation beyond it. The motion and its forces are only those within the cell. By the forces that set off that motion, the phonons' mean energy is 62 meV, and so the Huang–Rhys factor is 20. That makes the band 0.66 eV wide at half its height in the cold, and 0.72 eV at 300 K. The two states' parabolas cross 1.4 eV up, which is the classical barrier to capture without light. Any error in HSE06's gap passes into these energies. This capture is at the level (0/−1), 3.89 eV above the valence-band top and 2.16 eV below the conduction-band bottom. That isn't among the levels above, since the state at a charge of 0 misses being stable by 0.22 eV where it comes nearest. In that state, with one unpaired electron and 44% of the atoms' spin on one Ge, it has 1 Ge at 2.09 Å, where O had 2 Ge at 1.74 Å (of which 1 Ge is now 3.19 Å away), and lies 0.8 Å off the site, and one Ge atom has moved 1.3 Å away from the defect's site. Stiff modes rule the phonons' mean energy, so the Huang–Rhys factor is a lower bound. The hole is taken from its band's edge, though by this method it first traps itself in this crystal, by 0.86 eV, which would lower the zero-phonon line by as much. In our tests in GaN, this method's emission peaks were 0.15 to 0.9 eV too low.", "At a charge of +1 and −1 at least one starting structure didn't settle, or rearranged the whole cell, and is left out.", "Cl₂ and O₂ are taken as no richer than at 1000 K and 1 bar, and all else is at 0 K. With the Fermi level less than 2.39 eV above the valence-band top, or less than 0.23 eV below the conduction-band bottom, its energy is below zero, so it would form until it had pushed the Fermi level back. No growth is in equilibrium with so unstable a crystal. Its own atoms' chemical potentials are on average 0.07 eV higher than those that are used, and one element's may be many times that, which would shift the formation energies, but not the levels. The supercell's shape and volume were held, and the strain around this Cl reaches its images, so the formation energies may be too high or too low.", "Only the nearest neighbours are listed, so longer bonds may be left out. HSE06 often makes so wide a gap too narrow, by a few tenths of an eV or, in the widest, by over 2 eV, so levels may lie further from one edge or both than is given, and one just inside the true gap may be missed. The edges' error also passes into the formation energies of charged states, and of those with a shallow or localised carrier."]}, "run_times": {"this_property": ["Our DFT code, r²SCAN single point (18 atoms, 36 k-points): 9 s on 4 vCPUs (AMD EPYC).", "Our DFT code, HSE06 single point with band energies (18 atoms, 24 k-points, bands at 1 k-point): 59 s on 16 vCPUs (AMD EPYC).", "Our DFT code, r²SCAN single point with band energies (18 atoms, 75 k-points, bands at 4 k-points): 16 s on 4 vCPUs (AMD EPYC).", "Our DFT code, r²SCAN DFPT Γ-point phonons, permittivity and Born charges with their ground state (18 atoms, 36 k-points, further k-points of its own for the field's response): 51 s on 16 vCPUs (AMD EPYC).", "pydefect, finite-size charge corrections, 14 runs: 2 to 3 s each on 4 vCPUs (AMD EPYC), summing to 35 s.", "Our DFT code, r²SCAN single point, 4 runs (72 atoms, 1 k-point): from 23 s (charged cell) to 2.2 min on 4 vCPUs (Intel Xeon), summing to 3.6 min.", "Its runs, timed or not, include those on the perfect crystal, and any on an element, but not those behind its hull of competing phases."]}}